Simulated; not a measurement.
{"formula": "AgVO3", "space_group": "P2_1/m", "property": "refractive index and optical absorption", "method": {"name": "r²SCAN by independent particles, moved to HSE06's gap, without excitons, local fields, phonons or spin–orbit coupling", "program": "dft", "known_error": "In our tests on 54 crystals with direct gaps over 1.2 eV, it missed the refractive index measured below the gap by 3% on average, while Abbe numbers were about a quarter too high, and absorption near the edge was often only half the measured."}, "notes": ["The onsets share the error of HSE06's gap. In our tests on 25 oxides of early transition metals to which it gave 2 to 4 eV, HSE06 missed the measured gap, mostly an edge of absorption, by 0.4 eV on average, and was usually too wide.", "Coordinates of k are in the reciprocal axes of the conventional cell.", "The remaining notes are on the crystal's structure and ground state.", "r²SCAN puts Cu's and Ag's filled d levels too high, so such a compound's gap is typically 0.8 to 1.5 eV too narrow, and can close."], "values": {"refractive_index_at_long_wavelengths": 2.23, "electronic_permittivity": 4.99, "refractive_index_at_589_nm": 2.38, "refractive_index_at_589_nm_by_polarisation": {"perpendicular to the ab plane": 2.18, "along b": 2.31, "along a": 2.64}, "birefringence_at_long_wavelengths": 0.347, "birefringence_at_589_nm": 0.464, "abbe_number": 9.4, "onset_of_direct_absorption_at_1_per_μm_eV": 3.24, "onset_above_band_gap_eV": 0.34, "onset_of_direct_absorption_at_10_per_μm_eV": 3.29, "direct_absorption_at_589_nm_per_μm": 0, "efficiency_of_an_ideal_solar_cell_0.5_μm_thick_by_direct_absorption_percent": 2.3}, "structure": {"cell": {"a": 5.648, "b": 3.612, "c": 7.625, "beta": 107.59}, "sites": [["Ag", "2e", 0.1247, 0.25, 0.3479], ["V", "2e", 0.4479, 0.25, 0.8265], ["O", "2e", 0.1611, 0.25, 0.6776], ["O", "2e", 0.5315, 0.25, 0.0999], ["O", "2e", 0.6558, 0.25, 0.7124]], "relaxed_in": "r²SCAN", "starting_structure": "a calculated one from the Open Quantum Materials Database"}, "ground_state": {"method": "r²SCAN", "program": "dft", "energy_above_hull_meV_per_atom": 7, "magnetic_order": "none"}, "notes_on_the_results": {"notes": ["Every transition is moved up by 1.20 eV, which makes the least direct gap 3.24 eV, as in HSE06. The band gap in HSE06 is 2.90 eV, and without phonons nothing is absorbed between the two.", "The transition across r²SCAN's least direct gap, at a point near k = (0, 0.33, 0), is forbidden or nearly so: its Kane energy 2|p|²/m is under 0.01 eV. The first transition at that point whose mean Kane energy is 1 eV or more lies 2.08 eV higher. But absorption is strong just above that gap, so the transition across the least direct gap doesn't describe the edge.", "The polarisations' onsets lie close together: their spread, from where one reaches 1 per μm to where all do, is 0.05 eV.", "Up to 10 eV, the mean ε₂, smoothed by 0.1 eV, has peaks of 6.2 at 3.8 eV, 5.2 at 5.5 eV, 5.1 at 7.0 eV and 3.9 at 8.9 eV.", "Sunlight (AM1.5G) offers 2.5 mA/cm² above the band gap of 2.90 eV, of which a film 500 nm thick on a mirror, with no reflection at its front, absorbs 1.0 by direct transitions. With only the radiative loss of a perfect absorber with that gap, a film's efficiency would be 2.3%. With so indirect a gap a real film also absorbs with a phonon's help, as silicon does, and could be far more efficient.", "The remaining notes are on the crystal's structure and ground state.", "The crystal lies 7 meV per atom above another structure of this formula, one from the Materials Project in space group Cm."]}, "run_times": {"this_property": ["HSE06 single point with band energies (10 atoms, 72 k-points, bands at 9 k-points): 16 s on 16 vCPUs (AMD EPYC).", "r²SCAN single point with independent-particle optics (10 atoms, 120 k-points, 92 bands, k·p interpolation between the k-points): 51 s on 4 vCPUs (AMD EPYC).", "r²SCAN single point with independent-particle optics (10 atoms, 120 k-points, 1 k-point for the optics, 26 empty bands): 16 s on 4 vCPUs (AMD EPYC).", "Together these used 8.7 vCPU-minutes."]}}